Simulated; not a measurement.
{"step": "Hf(NH2)I2* → Hf(HI)(NH)I*", "face": "HfN(100)", "about": "Part of a network of reactions for the thermal atomic layer deposition of HfN on itself. The slab was cut from the crystal at rev-vdW-DF2's lattice (a = 4.529 Å), and is 6.9 Å thick, with its lowest 50% of atoms held and Hf and N outermost. In rev-vdW-DF2 it had the lowest surface energy of 6 endings with the film's own formula, of 6 low-index faces that aren't polar, each in its smallest cell. In rev-vdW-DF2's tests of this slab with Cl, CO and an adatom, a finer k-mesh than the energies' moved an energy of adsorption by up to 0.02 eV (1.1%), a wider cell (where the site was the same) by 0.01 eV (0.6%), and more held layers by 0.07 eV (3.0%), where the percentages are of those energies' mean size. Its low work function can bring the program's warning of density in the vacuum, but 7.5 Å more vacuum moved the energies of NH₃, NH₂ and Br by at most 0.001 eV (0.1% of their binding). Vibrations are taken on a rigid slab, so by the reduced mass the stretch of a bond to one of its N, other than H's, can be a quarter or more too low.", "method": "Plane-wave PAW DFT in our DFT code. rev-vdW-DF2 made the structures and vibrations, from starts that learned potentials proposed, and r²SCAN+rVV10, optB88-vdW and RPBE are single points on those structures. optB88-vdW is close kin to rev-vdW-DF2, so their agreement shows little, and RPBE has no dispersion, so it binds large fragments too weakly. A star marks what is adsorbed. Each fragment is alone in its cell on a clean face, where a film that grows is crowded and rough. Energies are electronic, with no zero-point energy unless they say so. The slab is Hf40N40, with its lowest 40 atoms held, in a cell of 1.03 nm² by 25 Å, with a dipole correction. Its k-mesh is 2×2 shifted for structures and 3×3 for energies, which are extrapolated from a Gaussian smearing of 0.2 eV. Each energy had a search for lower electronic states. rev-vdW-DF2's also tested for a magnet, and the other methods have spin only where it found one. Wavenumbers are with the slab held still, so by the reduced mass the stretch of a bond to one of its atoms is too low, by up to about half where that atom is much the lighter. Reactants and products are each at their lowest found, and apart, from runs that aren't among those timed here. Atoms count as bonded within 1.22 times the sum of their covalent radii plus 0.1 Å, and hollows of different stacking aren't told apart.", "search": "The learned potential PET-MAD began 18 scans and 40 guesses with the bonds half made, and refined the lowest, which it also tried at 24 other places. Another learned potential climbed from 32 copies of the lowest tops. DFT tried 2 of the lowest paths, and a lower one may exist. Moves between sites and conformers are taken to be faster than the step. One calculator jumped between all these structures, which is the likely cause of any warning on its trajectory's energy.", "known_errors": ["Against 15 barriers of small molecules on Ru, Rh, Ir and NiAl, derived from measurements (three are those of functionals that match molecular beams, one of them RPBE), the mean absolute error was 0.41 eV (46% of the mean size) in rev-vdW-DF2, 0.50 (55%) in r²SCAN+rVV10, 0.35 (39%) in optB88-vdW and 0.16 (18%) in RPBE. On average rev-vdW-DF2 put the 7 from the gas 0.56 eV (77%) too low, the 5 splittings on the surface 0.29 eV (31%) too low and the 3 recombinations 0.28 eV (22%) too high. In rev-vdW-DF2, 29 differences between them of over 0.2 eV (0.87 on average) were 58% off, and 86% had the right sign. So rev-vdW-DF2 missed our pass mark (0.2 eV and 25%, with differences under 50% off and 85% right in sign). RPBE met it. Trends between faces are barely tested. No measured case had a halogen, a precursor or a large ligand, or was on Mo or a silicide.", "In all 26 whole reactions that were checked against tabulated enthalpies (of metal halides, carbonyls and RuO₄), all four methods put the way from the gaseous precursor to the film too far uphill, by a mean 1.6 to 1.9 eV a molecule (47% to 57% of the mean size). Their spread doesn't show this error, and how it's shared among the steps is unknown.", "A random 162 steps were searched again on PET-MAD alone, about three times as hard and from another seed. In rev-vdW-DF2 its top was over 0.1 eV lower (about 14% of a typical barrier) in 24, and that much higher in 11. Only 10 of the lower ones were converged saddles that lead to the products, and those were at most 0.5 eV lower.", "As a test of the program alone, VASP made r²SCAN+rVV10 single points on the same structures for 1099 steps of smaller fragments without spin. Its barriers differed from our DFT code's by a mean 0.004 eV (0.6% of their mean size), and by at most 0.03."], "outcome": "The top is a saddle that was converged on DFT's forces, with a negative curvature along its mode. DFT relaxations from its two sides gave the structures before and after it. Those could stop at 0.05 eV/Å, so either may be a shelf and no true minimum.", "top_above_the_reactants_eV": {"rev-vdW-DF2": 2.31, "r²SCAN+rVV10": 2.52, "optB88-vdW": 2.3, "RPBE": 2.03, "range": "0.49 eV, 21% of their mean size (0.22 eV without RPBE)"}, "reaction_energy_eV": {"rev-vdW-DF2": 2.11, "r²SCAN+rVV10": 2.34, "optB88-vdW": 2.1, "RPBE": 1.88, "range": "0.46 eV, 22% of their mean size (0.24 eV without RPBE)", "signs": "agree"}, "rates": {"about": "By transition-state theory, at kT/h over the highest in free energy of the top and the two sides, with no tunnelling, diffusion or count of equivalent paths. Where two fragments meet, a constant is per site, and is to be multiplied by both coverages. The adsorbate's atoms vibrate harmonically on a rigid slab, with imaginary modes and those under 50 cm⁻¹ raised to that, which understates the entropy of what is loosely bound.", "°C": [200, 300, 400], "forward": {"rev-vdW-DF2_zero_point_change_to_the_top_eV": -0.19, "rev-vdW-DF2_prefactor_over_the_top_at_300_°C_per_s": "3.5e+13", "log10_rate_constant_per_s": {"rev-vdW-DF2": [-9.1, -5.1, -2.2], "r²SCAN+rVV10": [-11.4, -7.0, -3.9], "optB88-vdW": [-9.0, -5.0, -2.2], "RPBE": [-6.2, -2.7, -0.2], "range": [5.2, 4.3, 3.7], "range_without_RPBE": [2.4, 2.0, 1.7]}}, "backward": {"rev-vdW-DF2_zero_point_change_to_the_top_eV": 0.03, "rev-vdW-DF2_prefactor_over_the_top_at_300_°C_per_s": "1.7e+13", "log10_rate_constant_per_s": {"rev-vdW-DF2": [10.8, 11.3, 11.6], "r²SCAN+rVV10": [10.9, 11.3, 11.7], "optB88-vdW": [10.8, 11.3, 11.6], "RPBE": [11.3, 11.7, 11.9], "range": [0.5, 0.4, 0.3], "range_without_RPBE": [0.1, 0.0, 0.1]}}}, "in_rev-vdW-DF2": {"apart": {"Hf(NH2)I2*": "Hf to 4 Hf and 1 N; I to 1 Hf (×2); N to 1 Hf", "Hf(HI)(NH)I*": "Hf to 4 Hf and 1 N; I to 1 Hf; N to 1 Hf"}, "along_the_path": {"before": {"eV_against_the_top_on_the_structures_mesh": -2.35, "parting_N4–H6_Å": 1.03, "forming_I3–H6_Å": 3.27, "bonded": "Hf to 4 Hf and 1 N; I to 1 Hf (×2); N to 1 Hf"}, "top": {"eV_against_the_top_on_the_structures_mesh": 0.0, "parting_N4–H6_Å": 2.53, "forming_I3–H6_Å": 1.64, "bonded": "Hf to 4 Hf and 1 N; I to 1 Hf; N to 1 Hf"}, "after": {"eV_against_the_top_on_the_structures_mesh": -0.05, "parting_N4–H6_Å": 3.41, "forming_I3–H6_Å": 1.64, "bonded": "Hf to 4 Hf and 1 N; I to 1 Hf; N to 1 Hf"}}, "at_the_top": {"bonds_to_the_slab_Å": {"Hf1–N(s)": [2.09], "Hf1–Hf(s)": [3.06, 3.13, 3.21, 3.22], "I2–Hf(s)": [3.05], "N4–Hf(s)": [2.12]}, "own_bonds_Å": {"Hf1–I2": 2.93, "Hf1–I3": 3.24, "Hf1–N4": 2.0, "N4–H5": 1.02, "I3–H6": 1.64}, "bader_charge_e": -0.55, "bader_charges_e": {"Hf1": 1.25, "I2": -0.67, "I3": 0.01, "N4": -1.46, "H5": 0.34, "H6": -0.01}, "work_function_eV": {"clean": 2.87, "with_it": 3.16}, "d_band_centre_of_the_bonded_atoms_when_clean_eV": 1.44, "largest_move_of_a_slab_atom_Å": 0.23, "wavenumbers_cm-1": "310i 12 27 34 49 67 74 85 127 159 171 215 406 459 589 621 2077 3421", "structure_Å": "Hf1 0.00 0.00 2.11; I2 1.12 2.57 2.97; I3 0.87 -0.98 5.07; N4 -0.97 -1.74 2.18; H5 -1.53 -2.27 2.86; H6 0.44 -2.30 4.20; Hf(s) 2.07 -0.97 -0.03; Hf(s) -1.07 -2.02 0.08; Hf(s) 1.01 2.15 -0.05; Hf(s) -2.12 1.13 -0.05; N(s) -0.04 0.06 0.02"}}, "run_times": ["a search for a fragment's poses with the learned potential PET-MAD (86 atoms): 356 s on 16 vCPUs (Intel Xeon).", "a search for a step's saddles with the learned potential PET-MAD (86 atoms): 1,231 s on 16 vCPUs (AMD EPYC).", "rev-vdW-DF2 search for a saddle and its ends in our DFT code, with the learned potential PET-MAD choosing the steps, 2 runs (86 atoms): 605 to 3,292 s each on 16 vCPUs (AMD EPYC, Intel Xeon).", "rev-vdW-DF2 relaxation of a slab in our DFT code (80 atoms): 41 s on 16 vCPUs (AMD EPYC).", "rev-vdW-DF2 single point on a slab in our DFT code, with a search for lower electronic states, 3 runs (80 to 86 atoms): 50 to 820 s each on 16 vCPUs (AMD EPYC, Intel Xeon).", "r²SCAN+rVV10 single point on a slab in our DFT code, with a search for lower electronic states, 2 runs (80 to 86 atoms): 185 to 414 s each on 16 vCPUs (AMD EPYC, Intel Xeon).", "optB88-vdW single point on a slab in our DFT code, with a search for lower electronic states, 2 runs (80 to 86 atoms): 68 to 142 s each on 16 vCPUs (AMD EPYC, Intel Xeon).", "RPBE single point on a slab in our DFT code, with a search for lower electronic states, 2 runs (80 to 86 atoms): 60 to 85 s each on 16 vCPUs (AMD EPYC).", "searches for saddles and their ends with a learned potential, and not DFT (86 atoms): 26 s on one shared H100.", "rev-vdW-DF2 force constants of an adsorbate by finite differences in our DFT code (86 atoms): 757 s on 16 vCPUs (AMD EPYC)."]}